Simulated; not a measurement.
{"material": "amorphous Ge₃₉Se₅₄Te₇", "nominal_atomic_percent": {"Ge": 39.0, "Se": 54.0, "Te": 7.0}, "how_its_cells_were_made": "A learned potential (a NEP) cooled 6 melts of about 100 atoms (starting temperature 1200 K) at 0.7 K/ps, under 0.3 GPa, and another, PET-MAD, annealed them. VASP, in r²SCAN+rVV10 without spin, then relaxed each glass's atoms and volume at 0 K. The melts were cooled under a load, which was chosen to bring six trial glasses near their measured densities. So fast a quench leaves more disorder than a real glass has, and the composition may really crystallise or unmix.", "cell": "Number 6 of 6. One cell's values scatter about the glass's.", "atoms_in_the_cell": {"Ge": 39, "Se": 54, "Te": 7}, "structure": {"method": "A learned potential's quench, last relaxed in r²SCAN+rVV10 by our DFT code.", "cubic_cell_side_angstrom": 14.223, "positions_angstrom": {"Ge": [[1.98, 11.56, 9.2], [14.03, 5.0, 8.59], [7.94, 3.37, 2.89], [7.13, 4.57, 13.91], [10.89, 11.42, 0.01], [6.51, 8.43, 3.73], [1.77, 5.28, 2.0], [13.11, 6.14, 4.65], [0.11, 10.99, 1.03], [10.0, 0.49, 7.12], [12.76, 13.99, 1.46], [5.62, 11.6, 3.05], [13.21, 12.7, 7.58], [13.97, 7.21, 11.16], [13.59, 10.35, 11.95], [1.88, 4.36, 5.48], [4.59, 10.26, 6.97], [8.07, 7.25, 6.94], [3.06, 0.37, 12.97], [8.18, 2.31, 13.58], [3.97, 11.73, 12.21], [5.87, 10.22, 0.9], [13.12, 3.11, 2.72], [3.5, 3.86, 12.63], [8.16, 12.91, 12.51], [5.1, 2.48, 5.45], [0.8, 10.51, 5.62], [12.01, 7.89, 14.09], [3.81, 4.12, 8.48], [5.52, 5.25, 12.14], [11.51, 8.35, 7.13], [3.0, 9.37, 2.63], [6.16, 8.21, 9.81], [10.07, 4.89, 11.96], [11.27, 3.19, 4.3], [0.89, 1.41, 10.25], [7.71, 13.65, 9.01], [2.89, 13.73, 8.16], [8.63, 5.66, 10.07]], "Se": [[1.49, 6.09, 10.15], [7.41, 2.86, 5.16], [5.79, 10.47, 9.27], [6.8, 0.62, 12.58], [11.64, 7.91, 4.6], [8.38, 7.94, 10.63], [0.62, 13.17, 2.19], [4.19, 4.67, 5.11], [7.55, 6.56, 4.7], [10.21, 1.12, 4.68], [12.41, 4.31, 6.06], [9.41, 5.44, 7.83], [0.82, 0.9, 12.65], [6.33, 13.85, 2.85], [1.1, 6.62, 5.36], [3.17, 2.73, 10.55], [9.52, 12.64, 10.7], [9.89, 4.75, 3.2], [4.69, 7.39, 11.54], [12.47, 10.76, 6.36], [8.65, 1.76, 8.48], [3.75, 9.2, 0.4], [9.07, 5.93, 13.85], [13.94, 12.34, 9.81], [10.98, 9.73, 12.59], [0.69, 9.02, 2.61], [11.86, 10.65, 2.06], [4.96, 2.02, 7.75], [0.22, 8.19, 13.3], [4.2, 7.8, 3.93], [2.01, 9.68, 7.68], [4.23, 2.12, 14.09], [6.25, 4.67, 1.89], [2.44, 10.23, 11.22], [3.31, 11.51, 3.63], [13.13, 8.96, 9.91], [7.33, 8.44, 1.49], [4.76, 12.73, 6.97], [10.13, 2.53, 12.22], [13.35, 5.48, 2.24], [4.15, 13.74, 10.97], [5.86, 7.01, 7.79], [8.82, 12.43, 0.54], [12.24, 5.87, 12.46], [8.91, 12.69, 6.97], [12.12, 0.52, 8.11], [9.19, 9.29, 7.03], [6.7, 4.21, 10.33], [12.27, 13.18, 13.48], [7.07, 10.55, 4.64], [1.47, 3.3, 7.56], [12.61, 2.03, 0.73], [8.7, 1.55, 1.57], [3.27, 12.6, 0.06]], "Te": [[13.06, 3.19, 10.3], [1.03, 13.24, 6.08], [6.42, 10.73, 12.55], [11.22, 12.92, 3.34], [4.22, 0.87, 3.54], [1.28, 4.71, 13.66], [1.4, 2.72, 3.46]]}}, "density": {"method": "The volume that VASP's r²SCAN+rVV10 gave after the learned potential's quench.", "known_error": "It was about 4% under the measured density in 32 chalcogenide glasses and films.", "g_per_cm3": 4.61}, "thermal_conductivity": {"method": "Calculated by the harmonic theory of Allen and Feldman, in r²SCAN+rVV10 without spin, by our plane-wave PAW DFT code. That relaxed the cell's atoms again at its volume, to 0.003 eV/Å, and found its force constants by perturbation theory, at 300 eV and Γ. They were interpolated to 4×4×4 wavevectors, with the long-ranged forces of the Born charges. A mode's diffusivity sums its couplings to the others by the heat flux, and we gave that sum's delta function a Gaussian's standard deviation of 0.4 meV, which is four spacings of the lower half of the modes. The modes have Bose–Einstein statistics, and the structure is frozen at every temperature. Anharmonicity, the long free paths of sound waves, any electrons' heat and a film's interfaces are left out.", "known_error": "It usually reads low, and it failed its check on changes. For about 35 chalcogenide glasses and films at room temperature, it gave a median of about 0.75 of the measured value, and 0.6 to 1.15 for eight in ten. Most bulk selenides read about 0.7, as did Ge₂Sb₂Te₅, the best-measured film, while one laboratory's films and two Te-rich glasses mostly read high. It followed the changes among bulk Ge–Ga–Se glasses, but among like tellurides it did worse than assuming none. Other temperatures are unchecked, and many such glasses soften or crystallise below 600 K.", "at_300_k_w_per_m_k": 0.159, "along_x_y_and_z_at_300_k_w_per_m_k": [0.157, 0.154, 0.166], "by_temperature_w_per_m_k": {"100 K": 0.143, "150 K": 0.152, "200 K": 0.156, "250 K": 0.158, "300 K": 0.159, "400 K": 0.16, "500 K": 0.161, "600 K": 0.161}}, "dielectric_response": {"method": "Perturbation theory in r²SCAN+rVV10 by our DFT code, on one shifted k-point, with the ions' part from the harmonic modes at Γ. One soft mode can dominate that part in a cell.", "known_error": "These weren't checked against measurements, and defect levels in a quenched cell's gap can inflate them. In 99 chalcogenide cells the electronic constant was a median 6% above that of a method in VASP, and the static one 9%. In this cell, the program warned that the k-points may be too few for this response.", "electronic_dielectric_constant": 8.88, "static_dielectric_constant": 13.2, "mean_born_charges_e": {"Ge": 2.22, "Se": -1.5, "Te": -0.81}}, "run_times": ["r²SCAN+rVV10 relaxation, perturbation theory with a field and Allen–Feldman sums in our DFT code (100 atoms): 1,291 s on 16 vCPUs (AMD EPYC)."]}